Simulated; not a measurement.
{"formula": "CeCoIn5", "space_group": "P4/mmm", "property": "the elastic constants, and the bulk, shear and Young's moduli, in a hybrid", "method": {"name": "small strains in a hybrid, starting from the crystal as relaxed in HSEsol", "program": "dft", "run_in": "HSEsol", "in_general": "The crystal is strained slightly along each independent direction, in the hybrid that relaxed it and its own magnetic order. Each cell's atoms are relaxed on a coarse k-mesh, and r²SCAN's change of stress on a fine one corrects for that, except in a magnetic or correlated insulator, or where a strain nearly closes r²SCAN's gap. The moduli are Hill's means at 0 K. The DFT code relaxes the crystal and each strained cell's atoms, and gives the stresses. Our own scripts combine them and fit the constants."}, "caution": "Some of these results are doubtful; see the notes after them.", "structure": {"cell": {"a": 4.63, "c": 7.461}, "sites": [["Ce", "1a", 0, 0, 0], ["Co", "1b", 0, 0, 0.5], ["In", "1c", 0.5, 0.5, 0], ["In", "4i", 0, 0.5, 0.3058]], "relaxed_in": "HSEsol", "starting_structure": "a measured one from the Crystallography Open Database"}, "values": {"bulk_modulus_in_GPa": null, "shear_modulus_in_GPa": null, "Young's_modulus_in_GPa": null}, "notes_on_the_results": {"notes": ["There are no reliable elastic constants in HSEsol. A strained cell lies 3.7 meV per atom lower than it would if its stress were linear in the strain, so the stresses give no reliable elastic constants. That can happen where a strain lets an open shell's orbitals or spins settle into another state, or where the crystal is near an instability.", "A linear fit to the stresses all the same gives, in GPa, C₁₁ = 111, C₁₂ = 21.9, C₁₃ = 35.5, C₃₃ = 130, C₄₄ = 13.5, C₆₆ = 47.1 (atoms relaxed under strains of about 2%, x along a and y in the plane of a and b). Hill's mean of those gives a bulk modulus of 59.2 GPa and a shear modulus of 27.6 GPa. These numbers may be far off, and don't count as results."]}, "run_times": {"this_calculation": ["r²SCAN relaxation in a fixed cell for the elastic constants, 5 runs (14 atoms, 648 k-points, spin-polarised): from 2.2 min (4 steps) to 12 min (6 steps) on 16 vCPUs, summing to 28 min.", "HSEsol relaxation in a fixed cell for the elastic constants, 5 runs (14 atoms, 3×3×3 k-mesh, spin-polarised): from 7.2 min (3 steps) to 38 min (6 steps) on 16 vCPUs, summing to 1.7 h.", "r²SCAN single point for the elastic constants, 9 runs (14 atoms, spin-polarised): from 31 s (3×3×3 k-mesh) to 86 s (32 k-points) on 4 vCPUs (Intel Xeon), summing to 9.8 min.", "r²SCAN single point for the elastic constants, 5 runs (14 atoms, 648 k-points, spin-polarised): 57 s to 5.1 min each on 16 vCPUs, summing to 13 min.", "HSEsol single point for the elastic constants, 4 runs (14 atoms, 32 k-points, spin-polarised): 10 to 33 min each on 16 vCPUs, summing to 92 min.", "Together these used 64 vCPU-hours."]}}